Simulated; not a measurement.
{"formula": "Ca2Al2Sn2O9", "space_group": "Pbcn", "property": "point defect", "of": {"defect": "N on O's site", "site": ["O", "4c", 0, 0.4732, 0.25]}, "method": {"name": "HSE06 supercell at one k-point, with the atoms held where r²SCAN left them after a search in PBEsol, and corrected for its size", "program": "VASP 6.6.1, with our DFT code for the band gap and the permittivities, and pydefect 0.10.1 for the correction"}, "notes": ["VASP then ran HSE06 on three of the defect's structures and on the perfect cell, with the atoms held. Those are the states that were stable in r²SCAN or might become so, and the hybrid hasn't tested any other charge. The valence-band top is the perfect cell's highest level, moved by r²SCAN's step from its k-point to the true top, and the gap of 4.8 eV is HSE06's by our DFT code. These values leave out spin–orbit coupling, which hardly changes the ground state's gap.", "Each charge's spin was chosen at a k-point that splits degenerate levels, and in PBEsol unless another came close there, so a higher one may be the true one. Only the nearest neighbours are listed, so longer bonds may be left out.", "The remaining notes are on the crystal's structure and ground state.", "The gap in r²SCAN is typically 20 to 30% too narrow, by our tests."], "caution": "Some of these results are doubtful; see the notes after them.", "values": {"host_band_gap_eV": 4.84, "stable_charges": [1, 0, -1], "transition_levels": [{"charges": "+1/0", "above_valence_band_eV": 1.3, "below_conduction_band_eV": 3.54}, {"charges": "0/-1", "above_valence_band_eV": 2.87, "below_conduction_band_eV": 1.97}]}, "structure": {"cell": {"a": 8.995, "b": 5.5, "c": 14.914}, "sites": [["Ca", "8d", 0.0669, 0.1376, 0.1459], ["Al", "8d", 0.1568, 0.3093, 0.5286], ["Sn", "8d", 0.1554, 0.3661, 0.834], ["O", "4c", 0, 0.4732, 0.25], ["O", "8d", 0.0146, 0.2279, 0.9259], ["O", "8d", 0.1618, 0.3089, 0.4095], ["O", "8d", 0.1674, 0.0353, 0.7723], ["O", "8d", 0.2271, 0.4199, 0.0717]], "relaxed_in": "r²SCAN", "starting_structure": "a measured one from the Crystallography Open Database"}, "ground_state": {"method": "r²SCAN", "program": "our DFT code", "energy_above_hull_meV_per_atom": 0, "magnetic_order": "none"}, "notes_on_the_results": {"notes": ["Charges from +1 to −1 were calculated, in a supercell of 120 atoms whose images lie 10.5 Å apart. There, at one mean-value k-point, away from Γ, VASP relaxed twelve defect structures with PBEsol, and then, with r²SCAN, the best at each charge that the defect held. A relaxation stops, often at its first step in the second functional, once it is predicted to gain under 4 meV more in the first or 8 meV in the second, and that gain is counted. One that runs out of steps may have up to 50 meV left. The size correction (after Kumagai and Oba) uses a static permittivity of 9.0 to 9.9 by axis. Of three sites it is on the one that is lowest at a charge of −1, by 0.51 and 1.00 eV in PBEsol. Its other charges were started only there, and on another site its levels may differ. Of the five sites that O has, only three were calculated.", "As the Fermi level rises through the gap, the defect's charge goes from +1 to 0, then −1. (+1/0) lies 1.30 eV above the valence-band top and 3.54 eV below the conduction-band bottom. (0/−1) lies 2.87 eV above the valence-band top and 1.97 eV below the conduction-band bottom.", "Counting from the valence-band top, the study from r²SCAN's energies, in the same gap, has (+1/0) at 1.28 eV; (0/−1) at 2.90 eV.", "At a charge of −1, it has 2 Sn at 2.03 Å and 2 Ca at 2.40 Å, where O had 2 Sn at 2.07 Å and 2 Ca at 2.49 Å. At a charge of 0, with one unpaired electron and 87% of the atoms' spin on one N, it has 2 Sn at 2.12 Å and 2 Ca at 2.54 Å, where O had 2 Sn at 2.07 Å and 2 Ca at 2.49 Å. At a charge of +1, with two unpaired electrons and 85% of the atoms' spin on one N, it has 2 Sn at 2.22 Å and 2 Ca at 2.81 Å, where O had 2 Sn at 2.07 Å and 2 Ca at 2.49 Å, and lies 0.3 Å off the site.", "HSE06 often makes so wide a gap too narrow, by a few tenths of an eV or, in the widest, by over 2 eV, so levels may lie further from one edge or both than is given, and one just inside the true gap may be missed."], "on_the_method": {"known_error": "Only two deep acceptors' levels were checked, which were 0.06 and 0.13 eV deeper than measured."}}, "run_times": {"this_property": ["Our DFT code, HSE06 single point with band energies (60 atoms, 8 k-points, bands at 1 k-point): 2.9 min on 32 vCPUs (Intel Xeon).", "Our DFT code, r²SCAN single point with band energies (60 atoms, 30 k-points, bands at 4 k-points): 17 s on 16 vCPUs (Intel Xeon).", "Our DFT code, r²SCAN DFPT Γ-point phonons, permittivity and Born charges with their ground state (60 atoms, 12 k-points, further k-points of its own for the field's response): 10 s on one H100 GPU.", "pydefect, finite-size charge corrections, 13 runs: 2 to 3 s each on 4 vCPUs (AMD EPYC), summing to 33 s.", "Its runs, timed or not, include those on the perfect crystal, and the semilocal search for the defect's structures."]}}